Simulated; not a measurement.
{"formula": "Rh3SbTe", "space_group": "Pmc2_1", "property": "optical response and colour of a metal", "method": {"name": "r²SCAN", "program": "dft", "known_error": "In our tests on 21 metals, its reflectance near 633 nm missed the measured one by 4 percentage points in the median, but by 19 to 28 in copper, TiN and AuAl₂, and in an earlier test by 38 in VN."}, "notes": ["The spectrum is that of independent particles, without local fields or spin–orbit coupling. The free electrons' damping isn't calculated, but taken as 0.1 eV. The transitions between bands are smeared by 0.1 eV, and their lifetimes, which would smooth peaks and dips, are left out.", "A reflectance is a flat surface's at normal incidence, and the colour is that of its mirror reflection in daylight. They and ε are means over polarisations. The film is free-standing and has that mean ε, and the sunlight is AM1.5G. The sphere is far smaller than the wavelength, and a value for a range is a mean over photon energy.", "The lowest plasmon is taken as the first energy at which ε₁ rises through zero with an ε₂ under 2, or under 5 if that zero is sharp. The strongest peak of energy loss can lie far higher. Over 8 eV ε₁ often grazes zero, so the plasmon can be many eV wide, and another zero could have counted. Its energy hasn't been tested against measurement."], "structure": {"cell": {"a": 4.114, "b": 7.551, "c": 6.259}, "sites": [["Rh", "2a", 0, 0.0687, 0], ["Rh", "2a", 0, 0.3029, 0.4004], ["Rh", "2b", 0.5, 0.1794, 0.6861], ["Sb", "2b", 0.5, 0.1519, 0.2551], ["Te", "2a", 0, 0.3687, 0.7967]], "relaxed_in": "r²SCAN", "starting_structure": "a calculated one from the Alexandria database"}, "values": {"unscreened_plasma_energy_of_free_electrons_eV": 2.83, "least_unscreened_plasma_energy_over_polarisations_eV": 1.89, "polarisation_of_plasmon_and_onset": "along a", "lowest_plasmon_eV": 20.64, "interband_onset_eV": null, "reflectance_percent": {"450 nm": 52, "550 nm": 56, "633 nm": 55, "650 nm": 55}, "permittivity_at_633_nm": {"ε1": 2.5, "ε2": 25}, "interband_ε2": {"0.5 eV": 37, "0.75 eV": 27, "1 eV": 35, "1.25 eV": 30, "1.5 eV": 26, "2 eV": 24, "3 eV": 14, "5 eV": 7.4}, "colour_CIELAB": {"L*": 79, "a*": -1, "b*": 3, "C*": 3}, "sunlight_absorbed_by_an_opaque_piece_percent": 44, "daylight_through_a_10_nm_film_percent": 20, "width_of_hyperbolic_range_eV": 0.0, "absorption_of_a_small_sphere_in_water_um2_per_um3": {"400 to 700 nm": 15, "700 to 1350 nm": 4.5}, "mean_interband_ε2_from_800_to_2500_nm": 31}, "ground_state": {"method": "r²SCAN", "program": "dft", "energy_above_hull_meV_per_atom": 33, "magnetic_order": "none"}, "notes_on_the_results": {"notes": ["The free electrons' plasma energy is 2.83 eV (3.3 along a, 1.9 along b and 3.1 along c). The plasmon is given for light polarised along a, where the crystal conducts best. That polarisation's ε₁ first rises through zero at 0.77 eV, but with an ε₂ of 31 that is too damped to count as a plasmon. The lowest zero that is sharp, or has little loss, is the plasmon at 20.64 eV.", "Up to 8 eV, the mean ε₂ of the transitions between bands has a local peak of 35 at 1.0 eV. For light polarised along a, the ε₂ of the transitions between bands is already over 1 at 0.3 eV, the lowest energy that is looked at, so no onset is given. A clear window, in which it stays under 1 just above the plasmon, is looked for only where the plasmon lies under 5 eV.", "At 633 nm, depending on the polarisation, it reflects 53% along a, 60% along b and 54% along c, a contrast of 7 points.", "The absorption of a small sphere of it in water has no strong, clear peak between 0.5 and 5 eV, but rises to 58 μm² per μm³ by 5 eV. The sphere's plasmon needs ε₁ near −3.5 and a small ε₂.", "From 5.51 eV to 6.57 eV, ε₁ is negative for one polarisation and positive for another, and that is the widest of several such stretches. But to count as hyperbolic it has to be larger in size than ε₂ in both, and no such range is 0.05 eV wide. Within that stretch it comes nearest at 6.08 eV, where ε is 0.53 + 5.5i along a, 0.36 + 5.3i along b and −1.4 + 5.7i along c."]}, "run_times": {"this_property": ["r²SCAN single point with independent-particle optics (10 atoms, 320 k-points, 160-point k-mesh for the optics, 170 bands, k·p interpolation between the k-points): 2.9 min on 4 vCPUs (AMD EPYC)."]}}